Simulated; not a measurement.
{"series": "The B–V system: Hall coefficients", "what_changes": "the structure, and the share of V where the formulas differ", "about": "These values are gathered from the members' own records, and the series may have further members that aren't given here. A pair of members is compared in the methods that have both. The methods disagree on it if two put it in opposite orders, each by more than any stated margin, and it's otherwise too close to tell if one is within that margin. Signs are counted likewise. A percentage is null where the mean size is within the margin. Agreement between methods doesn't show that they're right.", "quantities": [{"quantity": "the mean weak-field Hall coefficient at 295 K, for equal mean free paths, in 1e-10 m³/C", "methods_and_checks": ["Plane-wave PAW DFT, on perfect crystals at zero pressure, some of which may really be disordered, or stable only at another pressure or temperature. The main method is r²SCAN. Every method takes the main one's 0 K lattice. The transport is semiclassical, and the scattering isn't calculated: all states are assumed to have equal paths. The mean is a third of the Hall tensor's trace, and is negative for electrons. Our Hall coefficients missed their lab check, which was fixed beforehand for equal paths. In 15 nonmagnetic compounds at room temperature, two of them silicides and none an aluminide, the main method's differed from the measured ones by a median 59%, with one sign wrong, and 5 of 14 elements' signs were wrong too. For equal times the compounds' differed by 57%, with no sign wrong. With the phonons' own scattering they differed by 39%, with no sign wrong, in the 14 that gave a value. Most of the measurements are of films or were read off figures, and three doubtful ones were left out. Other studies of three of our worst misses, which we looked for only afterwards, differ from those used by up to tenfold and lie nearer to ours, so these figures may overstate our errors up to twofold."], "members": [{"member": "VB2 (P6/mmm)", "note": "In HSE06 the program warned of a possible lower state, with a gap or unpaired spins, though true metals can get that warning too. None was searched for. In r²SCAN its bands' parts of the mean Hall coefficient for equal paths nearly cancel, so unequal scattering could change even its sign.", "r²SCAN": -0.207, "PBEsol": -0.381, "LAK": -0.248, "HSE06": 0.061}, {"member": "V2B3 (Cmcm)", "note": "In HSE06 the program warned of a possible lower state, with a gap or unpaired spins, though true metals can get that warning too. None was searched for. The mean Hall coefficient's sign depends on the scattering: r²SCAN's for equal paths is the opposite of that for equal times, and so may be wrong.", "r²SCAN": 0.803, "PBEsol": 0.594, "LAK": 0.791, "HSE06": 0.964}, {"member": "V3B4 (Immm)", "note": "In HSE06 the program warned of a possible lower state, with a gap or unpaired spins, though true metals can get that warning too. None was searched for.", "r²SCAN": -1.42, "PBEsol": -1.42, "LAK": -1.42, "HSE06": -1.48}, {"member": "VB (Cmcm)", "r²SCAN": -6.0, "PBEsol": -5.47, "LAK": -6.27, "HSE06": -7.27}, {"member": "V3B2 (P4/mbm)", "note": "In HSE06 the program warned of a possible lower state, with a gap or unpaired spins, though true metals can get that warning too. None was searched for.", "r²SCAN": 2.63, "PBEsol": 2.5, "LAK": 2.78, "HSE06": 3.04}], "agreement": {"margin": 0.05, "all methods": {"on_each_member's_sign": {"agree": 4, "disagree": 1}, "on_each_pair's_order": {"agree": 10, "disagree": 0}}, "PBEsol against r²SCAN": {"on_each_member's_sign": {"agree": 5, "disagree": 0}, "on_each_pair's_order": {"agree": 10, "disagree": 0}, "mean_difference": 0.0034, "mean_absolute_difference_as_percent_of_the_mean_size": 9.4, "mean_absolute_difference_in_changes_between_members_as_percent_of_their_mean_size": 8.5}, "LAK against r²SCAN": {"on_each_member's_sign": {"agree": 5, "disagree": 0}, "on_each_pair's_order": {"agree": 10, "disagree": 0}, "mean_difference": -0.0346, "mean_absolute_difference_as_percent_of_the_mean_size": 4.3, "mean_absolute_difference_in_changes_between_members_as_percent_of_their_mean_size": 4.5}, "HSE06 against r²SCAN": {"on_each_member's_sign": {"agree": 4, "disagree": 1}, "on_each_pair's_order": {"agree": 10, "disagree": 0}, "mean_difference": -0.0982, "mean_absolute_difference_as_percent_of_the_mean_size": 19.6, "mean_absolute_difference_in_changes_between_members_as_percent_of_their_mean_size": 18.9}}}, {"quantity": "the mean weak-field Hall coefficient at 295 K, for equal relaxation times, in 1e-10 m³/C", "methods_and_checks": ["Plane-wave PAW DFT, on perfect crystals at zero pressure, some of which may really be disordered, or stable only at another pressure or temperature. The main method is r²SCAN. Every method takes the main one's 0 K lattice. The transport is semiclassical, and the scattering isn't calculated: all states are assumed to have equal times. The mean is a third of the Hall tensor's trace, and is negative for electrons. Our Hall coefficients missed their lab check, which was fixed beforehand for equal paths. In 15 nonmagnetic compounds at room temperature, two of them silicides and none an aluminide, the main method's differed from the measured ones by a median 59%, with one sign wrong, and 5 of 14 elements' signs were wrong too. For equal times the compounds' differed by 57%, with no sign wrong. With the phonons' own scattering they differed by 39%, with no sign wrong, in the 14 that gave a value. Most of the measurements are of films or were read off figures, and three doubtful ones were left out. Other studies of three of our worst misses, which we looked for only afterwards, differ from those used by up to tenfold and lie nearer to ours, so these figures may overstate our errors up to twofold."], "members": [{"member": "VB2 (P6/mmm)", "note": "In HSE06 the program warned of a possible lower state, with a gap or unpaired spins, though true metals can get that warning too. None was searched for. In r²SCAN its bands' parts of the mean Hall coefficient for equal paths nearly cancel, so unequal scattering could change even its sign.", "r²SCAN": -1.09, "PBEsol": -1.04, "LAK": -1.11, "HSE06": -1.1}, {"member": "V2B3 (Cmcm)", "note": "In HSE06 the program warned of a possible lower state, with a gap or unpaired spins, though true metals can get that warning too. None was searched for. The mean Hall coefficient's sign depends on the scattering: r²SCAN's for equal paths is the opposite of that for equal times, and so may be wrong.", "r²SCAN": -0.488, "PBEsol": -0.651, "LAK": -0.49, "HSE06": -0.323}, {"member": "V3B4 (Immm)", "note": "In HSE06 the program warned of a possible lower state, with a gap or unpaired spins, though true metals can get that warning too. None was searched for.", "r²SCAN": -2.06, "PBEsol": -1.98, "LAK": -2.04, "HSE06": -2.17}, {"member": "VB (Cmcm)", "r²SCAN": -6.68, "PBEsol": -6.05, "LAK": -7.04, "HSE06": -8.06}, {"member": "V3B2 (P4/mbm)", "note": "In HSE06 the program warned of a possible lower state, with a gap or unpaired spins, though true metals can get that warning too. None was searched for.", "r²SCAN": 2.29, "PBEsol": 2.04, "LAK": 2.44, "HSE06": 2.77}], "agreement": {"margin": 0.05, "all methods": {"on_each_member's_sign": {"agree": 5, "disagree": 0}, "on_each_pair's_order": {"agree": 10, "disagree": 0}}, "PBEsol against r²SCAN": {"on_each_member's_sign": {"agree": 5, "disagree": 0}, "on_each_pair's_order": {"agree": 10, "disagree": 0}, "mean_difference": 0.0694, "mean_absolute_difference_as_percent_of_the_mean_size": 9.3, "mean_absolute_difference_in_changes_between_members_as_percent_of_their_mean_size": 10.3}, "LAK against r²SCAN": {"on_each_member's_sign": {"agree": 5, "disagree": 0}, "on_each_pair's_order": {"agree": 10, "disagree": 0}, "mean_difference": -0.0424, "mean_absolute_difference_as_percent_of_the_mean_size": 4.4, "mean_absolute_difference_in_changes_between_members_as_percent_of_their_mean_size": 5.4}, "HSE06 against r²SCAN": {"on_each_member's_sign": {"agree": 5, "disagree": 0}, "on_each_pair's_order": {"agree": 10, "disagree": 0}, "mean_difference": -0.171, "mean_absolute_difference_as_percent_of_the_mean_size": 17.0, "mean_absolute_difference_in_changes_between_members_as_percent_of_their_mean_size": 20.5}}}, {"quantity": "the mean weak-field Hall coefficient at 295 K, for the phonons' own scattering, in 1e-10 m³/C", "methods_and_checks": ["Plane-wave PAW DFT, on perfect crystals at zero pressure, some of which may really be disordered, or stable only at another pressure or temperature. The main method is r²SCAN. The linearised Boltzmann equation was solved at 295 K, at each functional's own 0 K lattice and without spin–orbit coupling, with harmonic phonons and their couplings from density-functional perturbation theory. It leaves out thermal expansion, anharmonicity, defects and all other scattering. The mean is a third of the Hall tensor's trace, and is negative for electrons. Our Hall coefficients missed their lab check, which was fixed beforehand for equal paths. In 15 nonmagnetic compounds at room temperature, two of them silicides and none an aluminide, the main method's differed from the measured ones by a median 59%, with one sign wrong, and 5 of 14 elements' signs were wrong too. For equal times the compounds' differed by 57%, with no sign wrong. With the phonons' own scattering they differed by 39%, with no sign wrong, in the 14 that gave a value. Most of the measurements are of films or were read off figures, and three doubtful ones were left out. Other studies of three of our worst misses, which we looked for only afterwards, differ from those used by up to tenfold and lie nearer to ours, so these figures may overstate our errors up to twofold."], "members": [{"member": "VB2 (P6/mmm)", "note": "In HSE06 the program warned of a possible lower state, with a gap or unpaired spins, though true metals can get that warning too. None was searched for.", "r²SCAN": -0.276, "PBEsol": -0.356, "RPBE": -0.303}, {"member": "V3B4 (Immm)", "note": "In HSE06 the program warned of a possible lower state, with a gap or unpaired spins, though true metals can get that warning too. None was searched for.", "r²SCAN": -1.9}, {"member": "VB (Cmcm)", "r²SCAN": -6.27, "PBEsol": -5.38, "RPBE": -5.83}], "agreement": {"margin": 0.05, "all methods": {"on_each_member's_sign": {"agree": 2, "disagree": 0}, "on_each_pair's_order": {"agree": 1, "disagree": 0}}, "PBEsol against r²SCAN": {"on_each_member's_sign": {"agree": 2, "disagree": 0}, "on_each_pair's_order": {"agree": 1, "disagree": 0}, "mean_difference": 0.405, "mean_absolute_difference_as_percent_of_the_mean_size": 14.8, "mean_absolute_difference_in_changes_between_members_as_percent_of_their_mean_size": 16.2}, "RPBE against r²SCAN": {"on_each_member's_sign": {"agree": 2, "disagree": 0}, "on_each_pair's_order": {"agree": 1, "disagree": 0}, "mean_difference": 0.206, "mean_absolute_difference_as_percent_of_the_mean_size": 7.1, "mean_absolute_difference_in_changes_between_members_as_percent_of_their_mean_size": 7.8}}}, {"quantity": "the transverse magnetoresistance at 295 K, in 10 T and for a path of 10 nm, in %", "methods_and_checks": ["Plane-wave PAW DFT, on perfect crystals at zero pressure, some of which may really be disordered, or stable only at another pressure or temperature. The main method is r²SCAN. Every method takes the main one's 0 K lattice. The transport is semiclassical, and the scattering isn't calculated: all states are assumed to have equal paths. It's a mean over three axes at right angles, and has no lab check."], "members": [{"member": "VB2 (P6/mmm)", "note": "In HSE06 the program warned of a possible lower state, with a gap or unpaired spins, though true metals can get that warning too. None was searched for.", "r²SCAN": 0.37, "PBEsol": 0.36, "LAK": 0.38, "HSE06": 0.38}, {"member": "V2B3 (Cmcm)", "note": "In HSE06 the program warned of a possible lower state, with a gap or unpaired spins, though true metals can get that warning too. None was searched for.", "r²SCAN": 2.1, "PBEsol": 2.0, "LAK": 2.0, "HSE06": 2.0}, {"member": "V3B4 (Immm)", "note": "In HSE06 the program warned of a possible lower state, with a gap or unpaired spins, though true metals can get that warning too. None was searched for.", "r²SCAN": 1.3, "PBEsol": 1.2, "LAK": 1.3, "HSE06": 1.3}, {"member": "VB (Cmcm)", "r²SCAN": 1.4, "PBEsol": 1.3, "LAK": 1.4, "HSE06": 1.6}, {"member": "V3B2 (P4/mbm)", "note": "In HSE06 the program warned of a possible lower state, with a gap or unpaired spins, though true metals can get that warning too. None was searched for.", "r²SCAN": 1.4, "PBEsol": 1.5, "LAK": 1.4, "HSE06": 1.3}], "agreement": {"margin": 0.01, "all methods": {"on_each_member's_sign": {"agree": 5, "disagree": 0}, "on_each_pair's_order": {"agree": 8, "disagree": 1, "too_close_to_tell": 1}}, "PBEsol against r²SCAN": {"on_each_member's_sign": {"agree": 5, "disagree": 0}, "on_each_pair's_order": {"agree": 9, "disagree": 0, "too_close_to_tell": 1}, "mean_difference": -0.042, "mean_absolute_difference_as_percent_of_the_mean_size": 6.2, "mean_absolute_difference_in_changes_between_members_as_percent_of_their_mean_size": 13.8}, "LAK against r²SCAN": {"on_each_member's_sign": {"agree": 5, "disagree": 0}, "on_each_pair's_order": {"agree": 9, "disagree": 0, "too_close_to_tell": 1}, "mean_difference": -0.018, "mean_absolute_difference_as_percent_of_the_mean_size": 1.7, "mean_absolute_difference_in_changes_between_members_as_percent_of_their_mean_size": 6.2}, "HSE06 against r²SCAN": {"on_each_member's_sign": {"agree": 5, "disagree": 0}, "on_each_pair's_order": {"agree": 8, "disagree": 0, "too_close_to_tell": 2}, "mean_difference": 0.002, "mean_absolute_difference_as_percent_of_the_mean_size": 6.2, "mean_absolute_difference_in_changes_between_members_as_percent_of_their_mean_size": 19.9}}}]}